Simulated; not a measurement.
{"formula": "MgZnSi2As4", "space_group": "I-4", "property": "surface energy and band edges", "of": {"face": "(1 1 0)", "terminations": ["As, with ZnSi at 0.13 Å beneath it as cut", "MgSiAs2, with As at 1.90 Å beneath it as cut"]}, "method": {"name": "r²SCAN on a slab, with HSE06 for the band edges that are marked so", "program": "dft", "known_error": "In our tests on ten faces, ionisation energies were on average 0.4 eV off in HSE06 and 0.8 in r²SCAN, and up to 1.1 and 1.7 too low (MgO), and seven faces' affinities 0.3 and 0.4 eV off on average, and up to 0.9 and 1.2; the surface energy is untested."}, "notes": ["The band edges are the crystal's own, and leave out the face's states in the gap, which either side may hold.", "The cut breaks 4.5 Si–As (2.36 to 2.37 Å), 2.3 Mg–As (2.57 Å) and 2.3 Zn–As (2.49 Å) bonds per nm², for the two new faces together.", "The slab's two sides differ, so its energy and stress are their means, and any pair of numbers is in the order of the terminations.", "The slab is bare and stoichiometric. A learned potential (PET-OMat) chose its cut and starting positions, from which r²SCAN relaxed it, with its middle held. A reconstruction may have been missed.", "The remaining notes are on the crystal's structure and ground state.", "The gap in r²SCAN is typically 20 to 30% too narrow, by our tests."], "structure": {"cell": {"a": 5.742, "c": 10.893}, "sites": [["Mg", "2a", 0, 0, 0], ["Zn", "2c", 0, 0.5, 0.25], ["Si", "2b", 0, 0, 0.5], ["Si", "2d", 0, 0.5, 0.75], ["As", "8g", 0.2253, 0.2425, 0.6282]], "relaxed_in": "r²SCAN", "starting_structure": "a calculated one from the Open Quantum Materials Database", "slab": {"atoms": 40, "thickness_A": 20.3, "surface_cell": {"a": 6.79, "b": 6.79, "gamma": 106.6}}}, "values": {"mean_surface_energy_J_per_m2": 0.73, "ionisation_energy_eV": [5.45, 5.09], "electron_affinity_eV": [3.95, 3.6], "ionisation_energy_hse06_eV": [5.63, 5.31], "electron_affinity_hse06_eV": [3.82, 3.5], "empty_surface_states_below_conduction_bottom_eV": 0.64, "mean_tensile_surface_stress_averaged_over_directions_N_per_m": 0.9, "outer_atoms_move_out_from_slab_middle_A": [{"As": 0.37}, {"As": {"least": 0.09, "greatest": 0.29}, "Mg": -0.3, "Si": -0.46}]}, "ground_state": {"method": "r²SCAN", "program": "dft", "energy_above_hull_meV_per_atom": 14, "magnetic_order": "none"}, "run_times": {"this_property": ["The learned potential PET-OMat, first guess at the structure, which DFT may not use (8 atoms): 8 s on 4 vCPUs (AMD EPYC).", "The learned potential PET-OMat, screening and relaxations of candidate slabs, 3 runs (at most 128 atoms): from 60 s (1 face) to 4.7 min (14 faces) on 16 vCPUs, summing to 7.0 min.", "r²SCAN single point, 26 runs: from 17 s (24 atoms, 12 k-points, cell with vacuum) to 3.7 min (64 atoms, 48 k-points, cell with vacuum) on 16 vCPUs (AMD EPYC), summing to 27 min.", "r²SCAN single point, 7 runs: from 11 s (8 atoms, 60 k-points) to 37 s (24 atoms, 9 k-points, cell with vacuum) on 4 vCPUs (AMD EPYC), summing to 2.3 min.", "r²SCAN relaxation in a fixed cell, 11 runs (cell with vacuum): from 24 s (24 atoms, 9 k-points, 6 steps) to 2.2 min (32 atoms, 42 k-points, 5 steps) on 16 vCPUs (AMD EPYC), summing to 12 min.", "r²SCAN single point with band energies, 4 runs (cell with vacuum): from 68 s (40 atoms, 9 k-points, bands at 20 k-points) to 5.3 min (64 atoms, 15 k-points, bands at 22 k-points) on 16 vCPUs (AMD EPYC), summing to 11 min.", "r²SCAN single point with band energies, 2 runs (8 atoms, bands at 1 k-point): 8 s (4×4×4 k-mesh) and 10 s (75 k-points) on 4 vCPUs (AMD EPYC).", "HSE06 single point with band energies (8 atoms, 75 k-points, bands at 4 k-points): 29 s on 16 vCPUs (AMD EPYC).", "HSE06 single point, 5 runs (cell with vacuum): from 2.9 min (24 atoms, 4 k-points) to 43 min (48 atoms, 6 k-points) on 16 vCPUs (AMD EPYC), summing to 2.1 h.", "Together these used 49 vCPU-hours.", "These runs were for 6 cuts of its faces together."]}}